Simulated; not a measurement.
{"formula": "Cs2LiIr(CN)6", "space_group": "Fm-3m", "property": "lattice thermal conductivity", "of": {"temperature_K": 300}, "method": {"name": "harmonic phonons by finite displacements in r²SCAN", "program": "Our DFT code for the forces and phonopy 4.13 for the interpolation, with our own scripts for the force constants and sums", "known_error": "In our tests of r²SCAN, 11 of 136 crystals with a measured structure had an imaginary mode, and in 7 crystals whose lowest mode was at 20i to 73i cm⁻¹, VASP's lay within 9 cm⁻¹ of it."}, "notes": ["The values leave out spin–orbit coupling.", "The remaining notes are on the crystal's structure and ground state.", "The gap in r²SCAN is typically 20 to 30% too narrow, by our tests.", "With spin–orbit coupling a gap in r²SCAN is usually too narrow, so it needn't be nearer the real one than the gap without."], "caution": "Some of these results are doubtful; see the notes after them.", "structure": {"cell": {"a": 10.719}, "sites": [["Cs", "8c", 0.25, 0.25, 0.25], ["Li", "4a", 0, 0, 0], ["Ir", "4b", 0.5, 0.5, 0.5], ["C", "24e", 0.3127, 0, 0], ["N", "24e", 0.2043, 0, 0]], "relaxed_in": "r²SCAN", "starting_structure": "a measured one from the Crystallography Open Database"}, "values": {"conductivity_W_per_m_K": null}, "ground_state": {"method": "r²SCAN", "program": "our DFT code", "energy_above_hull_meV_per_atom": 14, "magnetic_order": "none"}, "notes_on_the_results": {"notes": ["No conductivity was calculated, since the Boltzmann equation needs every phonon to be real.", "There are imaginary modes at 3 of the 6 wavevectors that were calculated. The lowest calculated mode is 49i cm⁻¹ at Γ. It has 75% of its kinetic energy on N and 25% on C. N moves furthest. So the crystal would distort at 0 K, unless zero-point motion prevents it. Heat can make such a structure stable, which harmonic phonons can't show."]}, "run_times": {"this_property": ["Our DFT code, r²SCAN single point (16 atoms, 4×4×4 k-mesh): 11 s on 4 vCPUs (AMD EPYC).", "Our DFT code, r²SCAN single point, 36 runs: from 6 s (16 atoms, 4×4×4 k-mesh) to 30 s (64 atoms, 16 k-points) on 16 vCPUs (AMD EPYC), summing to 11 min.", "Our DFT code, r²SCAN DFPT permittivity and Born charges with their ground state (16 atoms, 3×3×3 k-mesh, further k-points of its own for the field's response): 21 s on 4 vCPUs (AMD EPYC).", "phonopy, phonon spectrum and thermal properties from given force constants (16 atoms): 5 s on 4 vCPUs (Intel Xeon).", "phonopy, phonon density of states from given force constants (16 atoms): 2 s on 4 vCPUs (Intel Xeon).", "Together these used 3.1 vCPU-hours."]}}